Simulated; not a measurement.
{"fragment": "CH3N(CH3)CH2C(CH3)O", "formula": "C5H11NO", "face": "NiAl(110)", "about": "Part of a network of reactions for the thermal atomic layer deposition of NiAl on itself. The slab was cut from the crystal at rev-vdW-DF2's lattice (a = 2.881 Å), and is 6.2 Å thick, with its lowest 50% of atoms held and Al and Ni outermost. In rev-vdW-DF2 it had the lowest surface energy of 8 endings of 5 low-index faces that aren't polar, each in its smallest cell, at chemical potentials midway between those of the film's equilibria with its two neighbouring solids. In rev-vdW-DF2's tests of this slab with Cl, CO and an adatom, a finer k-mesh than the energies' moved an energy of adsorption by up to 0.02 eV (1.2%), a wider cell (where the site was the same) by 0.01 eV (1.1%), and more held layers by 0.04 eV (2.9%), where the percentages are of those energies' mean size.", "method": "Plane-wave PAW DFT. rev-vdW-DF2 made the structures and vibrations, from starts that learned potentials proposed, and r²SCAN+rVV10, optB88-vdW and RPBE are single points on those structures. optB88-vdW is close kin to rev-vdW-DF2, so their agreement shows little, and RPBE has no dispersion, so it binds large fragments too weakly. A star marks what is adsorbed. Each fragment is alone in its cell on a clean face, where a film that grows is crowded and rough. Energies are electronic, with no zero-point energy unless they say so. The slab is Al32Ni32, with its lowest 32 atoms held, in a cell of 0.94 nm² by 22.5 Å, with a dipole correction. Its k-mesh is 2×2 shifted for structures and 3×3 for energies, which are extrapolated from a Gaussian smearing of 0.2 eV. Each energy had a search for lower electronic states. rev-vdW-DF2's also tested for a magnet, and the other methods have spin only where it found one. Free molecules and solids were relaxed in rev-vdW-DF2 too, in cells and meshes of their own, and each method has one cutoff for them and the slab. Atoms count as bonded within 1.22 times the sum of their covalent radii plus 0.1 Å, and hollows of different stacking aren't told apart. Wavenumbers are with the slab held still, so by the reduced mass the stretch of a bond to one of its atoms is too low, by up to about half where that atom is much the lighter.", "search": "The learned potential PET-MAD relaxed 112 starts, which were made by docking it at random sites. It then tried 96 changes to the lowest. Another learned potential relaxed 144 more starts. DFT relaxed 5 of the proposed structures.", "known_errors": ["Against 9 binding energies of H, O and small molecules on Ru, Rh and Ir, derived from measurements, the mean absolute error was 0.33 eV (29% of the mean size) in rev-vdW-DF2, 0.49 (43%) in r²SCAN+rVV10, 0.33 (29%) in optB88-vdW and 0.29 (25%) in RPBE. In rev-vdW-DF2, all of them were too strong. RPBE's error is mostly that of NH₃ and two alkanes, which it binds too weakly or not at all. In rev-vdW-DF2, 7 differences between them of over 0.2 eV (0.61 on average) were 25% off, and 100% had the right sign. So rev-vdW-DF2 missed our pass mark (0.2 eV and 25%, with differences under 50% off and 85% right in sign). Trends between faces are barely tested. No measured case had a halogen, a precursor or a large ligand, or was on Mo or a compound.", "A random 75 early fragments were searched again, about three times as hard and from another seed. In rev-vdW-DF2 that found a state over 0.1 eV lower (3% of a mean formation energy) in 6 of them, by at most 0.8 eV. The larger ones among them had had about 50 to 65 starts on PET-MAD, where later ones have 112."], "adsorption_energy_eV": {"reaction": "CH3N(CH3)CH2C(CH3)O(g) → CH3N(CH3)CH2C(CH3)O*", "rev-vdW-DF2": -1.59, "r²SCAN+rVV10": -1.77, "optB88-vdW": -1.7, "RPBE": 0.18, "range": "1.95 eV, 149% of their mean size (0.18 eV without RPBE)", "signs": "differ, but only by RPBE's"}, "formation_energy_eV": {"reaction": "5 CH4(g) + H2O(g) + NH3(g) → CH3N(CH3)CH2C(CH3)O* + 7 H2(g)", "rev-vdW-DF2": 3.83, "r²SCAN+rVV10": 4.34, "optB88-vdW": 3.64, "RPBE": 6.56, "range": "2.92 eV, 64% of their mean size (0.70 eV without RPBE)", "signs": "agree"}, "desorption": {"about": "Whole, by detailed balance with an ideal gas, assuming that every collision sticks with no barrier, on 15 sites a nm². It may react sooner. The adsorbate's atoms vibrate harmonically on a rigid slab, with imaginary modes and those under 50 cm⁻¹ raised to that, which understates the entropy of what is loosely bound.", "°C": [200, 300, 400], "rev-vdW-DF2_zero_point_change_on_adsorbing_eV": 0.05, "free_energy_of_adsorption_at_10_Pa_eV": {"rev-vdW-DF2": [0.02, 0.35, 0.68], "r²SCAN+rVV10": [-0.15, 0.18, 0.5], "optB88-vdW": [-0.08, 0.25, 0.57]}, "log10_rate_constant_per_s": {"rev-vdW-DF2": [4.2, 7.0, 8.9], "r²SCAN+rVV10": [2.3, 5.4, 7.6], "optB88-vdW": [3.0, 6.0, 8.1], "range": [1.9, 1.6, 1.3]}, "unbound_at_this_structure_or_too_weakly_bound_for_a_rate_in": ["RPBE"]}, "in_rev-vdW-DF2": {"bonded": "C to 1 Ni; O to 2 Al; N to 1 Al", "bonds_to_the_slab_Å": {"C5–Ni(s)": [1.97], "O6–Al(s)": [1.94, 2.01], "N10–Al(s)": [2.18]}, "own_bonds_Å": {"C1–C5": 1.52, "C5–O6": 1.49, "C5–C7": 1.53, "C7–N10": 1.5, "N10–C11": 1.48, "N10–C15": 1.48}, "bader_charge_e": -1.29, "bader_charges_e": {"C1": 0.01, "C5": 0.22, "O6": -1.36, "C7": 0.28, "N10": -1.09, "C11": 0.29, "C15": 0.28}, "work_function_eV": {"clean": 4.89, "with_it": 3.63}, "d_band_centre_of_the_bonded_atoms_when_clean_eV": -1.53, "largest_move_of_a_slab_atom_Å": 0.36, "wavenumbers_cm-1": "84 109 124 173 202 213 227 248 277 283 296 330 377 383 455 480 526 554 730 819 885 910 963 999 1018 1059 1072 1124 1150 1158 1214 1262 1333 1351 1380 1392 1410 1413 1415 1427 1432 1442 1455 2833 2874 2907 2911 2913 2934 2989 3007 3018 3022 3039", "poses_and_their_eV_above_it_on_the_structures_mesh": [["C to 1 Ni; O to 2 Al; N to 1 Al", 0.0], ["C to 1 Ni; O to 1 Al; N to 1 Al", 0.02], ["C to 1 Ni; O to 1 Al; N to 1 Al", 0.09], ["C to 1 Ni; O to 1 Al and 1 Ni; N to 1 Al", 0.19], ["C to 1 Ni; O to 1 Al; N to 1 Al", 0.22]], "structure_Å": "C1 0.00 0.00 2.70; H2 -0.82 -0.53 2.19; H3 -0.42 0.51 3.60; H4 0.70 -0.77 3.04; C5 0.67 1.03 1.80; O6 -0.39 1.98 1.40; C7 1.77 1.78 2.56; H8 1.82 2.81 2.18; H9 1.55 1.83 3.65; N10 3.16 1.23 2.41; C11 3.31 -0.09 3.06; H12 4.37 -0.40 2.97; H13 2.70 -0.85 2.56; H14 3.03 -0.03 4.13; C15 4.11 2.16 3.05; H16 3.92 2.21 4.14; H17 3.98 3.17 2.62; H18 5.13 1.82 2.86; Ni(s) 1.12 0.70 -0.09; Al(s) 0.07 3.30 0.07; Al(s) -1.57 1.05 0.07; Al(s) 3.48 0.99 0.26"}, "run_times": ["a search for a fragment's poses with the learned potential PET-MAD (82 atoms): 590 s on 16 vCPUs (AMD EPYC).", "relaxations with a learned potential, and not DFT (82 atoms): 25 s on one shared H100.", "rev-vdW-DF2 relaxation of a slab, 6 runs (64 to 82 atoms): 23 to 94 s each on 16 vCPUs (AMD EPYC).", "rev-vdW-DF2 single point on a slab, with a search for lower electronic states, 4 runs (64 to 82 atoms): 11 to 229 s each on 16 vCPUs (AMD EPYC).", "r²SCAN+rVV10 single point on a slab, with a search for lower electronic states, 2 runs (64 to 82 atoms): 71 to 140 s each on 16 vCPUs (AMD EPYC).", "optB88-vdW single point on a slab, with a search for lower electronic states, 2 runs (64 to 82 atoms): 18 to 52 s each on 16 vCPUs (AMD EPYC).", "RPBE single point on a slab, with a search for lower electronic states, 2 runs (64 to 82 atoms): 17 to 36 s each on 16 vCPUs (AMD EPYC).", "rev-vdW-DF2 force constants of an adsorbate by finite differences in the DFT code, 3 runs (82 atoms): 461 to 1,295 s each on 16 vCPUs (AMD EPYC, Intel Xeon)."]}